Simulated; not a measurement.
{"formula": "Ac3Ni2ScO9", "space_group": "P-3m1", "property": "plasma frequency and Fermi velocity", "method": {"name": "r²SCAN+U (U = 2.4 eV on Ni)", "program": "The DFT code and BoltzTraP2 26.3.1", "known_error": "In our tests on 28 metals, its plasma frequencies missed the measured ones by 13% in the median and were mostly too high, most of all in the magnets Fe and FeSn, at 1.7 and 2.6 times the measured."}, "notes": ["BoltzTraP2 interpolated the bands from 885 irreducible k-points. The sums over the Fermi surface are at 300 K, without spin–orbit coupling. The plasma frequency is Drude's, unscreened. All electrons are taken to have one mean free path λ, which isn't calculated. Correlations that make electrons heavier are left out.", "These figures depend on the U, and this method can leave a real Mott insulator metallic.", "These are the figures of the magnetic order that is given, and can change much with that order.", "The remaining notes are on the crystal's structure and ground state.", "r²SCAN+U can choose the wrong magnetic order, or give one to a crystal that really has none."], "caution": "Some of these results are doubtful; see the notes after them.", "structure": {"cell": {"a": 5.6, "c": 6.865}, "sites": [["Ni", "2d", "1/3", "2/3", 0.3349], ["Sc", "1a", 0, 0, 0], ["Ac", "1b", 0, 0, 0.5], ["Ac", "2d", "1/3", "2/3", 0.8242], ["O", "3f", 0.5, 0, 0.5], ["O", "6i", 0.1706, 0.8294, 0.174]], "relaxed_in": "r²SCAN+U (U = 2.4 eV on Ni)", "starting_structure": "a calculated one from the Alexandria database"}, "values": {"plasma_frequency_eV": 0.84, "rms_fermi_velocity_1e5_m_per_s": 2.64, "resistivity_times_mean_free_path_1e-16_ohm_m2": 203, "lowest_plasma_frequency_eV": 0.68, "highest_plasma_frequency_eV": 0.91, "resistivity_times_mean_free_path_along_best_axis_1e-16_ohm_m2": 176, "resistivity_times_mean_free_path_along_worst_axis_1e-16_ohm_m2": 291, "spin_polarisation_of_current_percent": 100}, "ground_state": {"method": "r²SCAN+U", "program": "dft", "energy_above_hull_meV_per_atom": 25, "magnetic_order": "ferromagnetic"}, "notes_on_the_results": {"notes": ["The plasma frequency is 0.91 eV in the ab plane and 0.68 along c, with a root mean square of 0.84.", "The resistivity times λ is 176 × 10⁻¹⁶ Ω m² in the ab plane and 291 along c, with a harmonic mean of 203.", "The mean plasma frequency is 0.84 eV for the majority spin and 0.00 eV for the minority spin, which add in squares. In these sums the two spins have 0.05 and 0.00 states per eV and atom. With one relaxation time, the current's spin polarisation is 100%, in favour of the majority spin.", "In this method it has few carriers, whose number rests on a slight overlap of the bands, so these figures are only rough.", "The remaining notes are on the crystal's structure and ground state.", "The Ni ions lie on a symmetry axis and, by a rough count from the net moment, may have their d level partly filled, and no run started from a Jahn–Teller distortion that alternates from ion to ion. So r²SCAN+U could have missed a gap that needs such a distortion, or an order of the orbitals or charges.", "The crystal comes out as a metal with its U, which suits insulators: a U favours moments, and an order of charges or orbitals that would open a gap can be missed."]}, "run_times": {"this_property": ["r²SCAN+U single point with band energies, 8 runs (15 atoms, 486 k-points, spin-polarised): from 53 s (bands at 442 k-points) to 3.7 min (bands at 320 k-points) on 16 vCPUs, summing to 15 min.", "BoltzTraP2, band interpolation and Boltzmann transport, 4 runs (15 atoms, 3 bands): from 2 s (131 irreducible k-points) to 4 s (885 irreducible k-points) on 4 vCPUs (AMD EPYC), summing to 12 s.", "Together these used 4.1 vCPU-hours."]}}